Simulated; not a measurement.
{"formula": "SrCoZr2N4", "space_group": "Cmcm", "property": "altermagnetism and spin splitting", "method": {"name": "r²SCAN", "program": "dft", "known_error": "Its classing of a given order agreed with a second analysis for all 137 antiferromagnets in our tests, so it is as sure as the calculated order and structure."}, "notes": ["These values belong to the calculated collinear order, which may well not be the real one, and another order would have others.", "The remaining notes are on the crystal's structure and ground state.", "r²SCAN can choose the wrong magnetic order, or give one to a crystal that really has none."], "caution": "The crystal's structure or ground state is in some doubt; see the notes after the results.", "values": {"is_altermagnet": false, "largest_spin_moment_within_a_sphere_μB": 1.86}, "structure": {"cell": {"a": 3.299, "b": 11.179, "c": 11.262}, "sites": [["Sr", "4c", 0, 0.1014, 0.25], ["Co", "4c", 0, 0.8356, 0.25], ["Zr", "8f", 0, 0.3657, 0.0507], ["N", "4a", 0, 0, 0], ["N", "4c", 0, 0.4257, 0.25], ["N", "8f", 0, 0.2594, 0.607]], "relaxed_in": "r²SCAN", "starting_structure": "a calculated one from the Alexandria database"}, "ground_state": {"method": "r²SCAN", "program": "dft", "energy_above_hull_meV_per_atom": 0, "magnetic_order": "antiferromagnetic"}, "notes_on_the_results": {"notes": ["In the calculated order, spins are opposed in all of the Co–Co pairs at 3.30 Å. The real crystal's pattern can be another.", "It isn't an altermagnet, since a translation takes one spin's atoms to the other's, which makes the two spins' bands the same at every k-point. None of the orders that were searched is one.", "The remaining notes are on the crystal's structure and ground state.", "In its magnetic order, a distortion strains the crystal by up to 0.3% and shifts atoms by up to 0.03 Å, which is averaged out in the structure that is given.", "Without a U, the gap in r²SCAN of a compound with moments on an open d shell can be several times too narrow."]}}